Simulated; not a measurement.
{"material": "amorphous SiO₂/largely crystalline HfO₂ with an oxide layer of 75% Sn and 25% Ti", "family": "dipole layers between amorphous silica and largely crystalline hafnia", "design": {"dopant": "Ti", "codopant": "Sn", "share": 75}, "added_cations_1e14_per_cm2": {"Sn": 5.44, "Ti": 1.81}, "method": "Learned potentials made this structure. NEP89 quenched the two films, and PET-MAD relaxed them, and then, with every mass set to 25 u, melted the middle of the stack at 5000 K, held it at 3200 K for 4.5 ps, cooled it to 1400 K in 9 ps and then to 100 K, and relaxed it. r²SCAN at 500 eV (PAW, Γ point, dipole correction) then relaxed it for up to 12 steps, towards 0.12 eV/Å. Atoms tagged 0 stayed where the potentials put them, and those tagged 2 moved as one body. The undoped stacks' and crystalline oxides' values were calculated beforehand in the DFT code, with the same PAW files. A threshold shift is the vacuum step of a blank, which is the same stack with a layer of HfO₂, less this stack's.", "check_against_measurements": "This method missed its check: for six elements, differences between mean shifts were 0.32 V off, where 0.25 was allowed and predicting no change gives 0.44. That supports a large change's direction, and not its size. The other quantities are unchecked. No measured shift was compared for Sn. Measured with Ti alone, in other stacks: about +0.25 V for 1 nm of its oxide (Maeng et al., Applied Physics Letters 96, 082905, 2010).", "limits": "There is no silicon channel, gate metal or fixed charge, and the layer was put at the interface by hand. The potentials have no explicit long-range electrostatics. PET-MAD's energies favour large dipoles more than r²SCAN's do, so it probably exaggerates differences between layers. The slab's free faces can set its gap. The melt's height is fixed by an assumed volume for each oxide, which the added thickness mostly repeats.", "note": "This is one small glass. Its step scatters from glass to glass by 0.6 to 1.2 V, depending on the layer, so only the mean of many is a prediction. A state's shares are as the DFT code divides it among the atoms, and another division would give other shares.", "zero_of_the_shifts": "The blank only adds HfO₂ to HfO₂, which should shift nothing, yet its vacuum step lies 0.26 ± 0.05 V from that of the stack with no layer, for an unknown cause. So the zero of these shifts is unsure by about that much, and those from the blank were mostly more negative than the measured ones. This layer's mean shift is negative from the blank and positive from the stack with no layer, so the calculation doesn't show which way it moves a threshold.", "threshold_shift_of_all_cells_V": {"mean": -0.177, "standard_error": 0.064, "cells": 120, "mean_from_the_stack_with_no_layer": 0.059}, "r2SCAN": {"vacuum_step_hafnia_less_silica_eV": -1.19, "slab_gap_eV": 2.699, "highest_filled_state_shares": {"O": 0.95, "Si": 0.0, "Hf": 0.05, "Sn": 0.0, "Ti": 0.0}, "lowest_empty_state_shares": {"O": 0.56, "Si": 0.01, "Hf": 0.04, "Sn": 0.35, "Ti": 0.04}, "threshold_shift_V": -0.193, "largest_force_left_eV_per_angstrom": 0.349, "dopants": {"Sn": {"effective_coordination_number": 4.79, "oxygen_bond_angstrom": 2.011, "share_of_its_oxygens_on_Si": 0.26, "share_of_its_oxygens_on_Hf": 0.52}, "Ti": {"effective_coordination_number": 4.16, "oxygen_bond_angstrom": 1.846, "share_of_its_oxygens_on_Si": 0.44, "share_of_its_oxygens_on_Hf": 0.22}}, "Si_O_Si_bridges": 41, "oxygens_on_one_Si": 14, "O_O_bonds": 0}, "structure_from_the_learned_potentials": {"cell_angstrom": [10.5, 10.5, 29.0], "elements": "O O O O O O O O Si O Si O O O Si O Si O O Si O Si O O Si Si Si O O O Si O O O Si O Si O O O Si O O O O O O O O Si Si Si Si O Si O O O O Si O O Si O Si O Si O O O Si Si Hf O O Hf Hf O O O O Hf O O O O O Hf O Hf O O O O Hf O O Hf O Hf O Hf O O O O O O Hf O O O O Hf Hf Hf O Hf O O Hf O O O Hf O Hf O O O Hf Hf O O Hf O Hf O O O Hf O Hf O Sn O O O O O Sn O Sn Ti O O O Ti Sn O O O O O Sn Sn O O", "tags": "001010101101101100101000000111100101010101101000101000101111001110101011212122221212212111121121211212122211222212112122112122122122112111121211111111111111111111111111", "positions_angstrom": [[5.346, 7.885, 5.422], [6.791, 5.822, 5.823], [7.119, 2.22, 9.925], [0.037, 2.566, 6.638], [9.141, 5.469, 12.915], [3.437, 4.273, 8.057], [0.306, 6.665, 11.357], [1.665, 0.792, 5.67], [4.722, 9.923, 10.809], [6.462, 5.103, 13.973], [1.586, 2.216, 6.432], [6.892, 4.677, 9.393], [0.497, 9.23, 10.564], [2.336, 8.826, 7.168], [7.36, 0.705, 9.477], [1.784, 3.155, 9.959], [7.77, 0.373, 6.271], [4.191, 5.452, 5.798], [3.983, 2.512, 17.882], [1.474, 7.513, 7.645], [5.908, 3.8, 11.627], [8.383, 5.905, 6.092], [7.542, 0.557, 7.866], [5.347, 9.317, 7.618], [9.937, 8.491, 5.882], [5.214, 8.133, 8.733], [2.143, 9.734, 5.807], [4.887, 6.563, 11.561], [5.466, 9.002, 12.034], [4.111, 8.809, 9.756], [9.968, 10.365, 11.154], [5.153, 6.782, 7.818], [8.458, 3.424, 7.957], [2.327, 2.5, 12.438], [2.932, 2.97, 8.872], [7.301, 2.552, 13.5], [5.375, 6.476, 6.22], [5.988, 0.019, 10.024], [8.534, 5.994, 7.717], [3.689, 0.364, 11.55], [9.028, 3.075, 6.459], [4.66, 3.341, 13.813], [9.444, 4.967, 10.094], [8.937, 9.77, 5.972], [7.372, 7.385, 12.381], [9.098, 7.178, 5.345], [3.725, 9.862, 5.366], [1.899, 6.135, 6.865], [8.689, 0.075, 10.166], [8.52, 4.809, 8.827], [6.16, 7.55, 11.396], [2.922, 4.879, 6.626], [5.168, 9.394, 5.99], [10.449, 7.977, 7.336], [1.087, 8.738, 17.368], [0.84, 8.941, 5.103], [6.433, 7.798, 9.812], [0.28, 1.308, 11.184], [9.495, 9.907, 12.609], [1.105, 2.67, 11.335], [6.382, 10.398, 5.557], [2.355, 1.893, 7.818], [1.231, 7.791, 10.694], [4.5, 2.822, 9.593], [6.177, 3.708, 13.219], [8.192, 1.866, 5.762], [6.029, 3.421, 10.055], [2.261, 3.598, 5.834], [1.667, 7.277, 9.216], [8.988, 4.465, 5.607], [3.512, 6.785, 12.419], [10.005, 5.298, 11.601], [3.885, 2.31, 23.472], [6.594, 0.369, 20.119], [2.596, 4.063, 23.842], [7.897, 9.395, 19.734], [1.219, 4.062, 22.372], [0.097, 9.313, 22.076], [7.877, 5.806, 21.881], [7.872, 9.307, 21.881], [5.897, 9.871, 16.976], [3.882, 9.31, 23.473], [9.259, 2.537, 18.509], [5.35, 5.811, 22.074], [5.036, 7.56, 23.893], [9.022, 7.861, 15.199], [2.623, 9.311, 21.889], [0.365, 6.126, 15.472], [7.845, 7.873, 18.113], [0.79, 5.604, 18.977], [6.556, 7.942, 15.128], [7.841, 7.559, 23.834], [6.861, 3.988, 20.156], [2.692, 5.531, 18.393], [1.219, 7.563, 22.374], [1.77, 4.631, 14.999], [2.591, 0.561, 23.844], [2.569, 9.259, 19.709], [1.502, 7.224, 20.146], [3.887, 5.81, 23.47], [7.018, 4.842, 17.588], [6.47, 4.062, 22.367], [9.173, 0.535, 20.256], [10.282, 7.563, 23.897], [5.038, 4.061, 23.895], [2.593, 7.563, 23.845], [1.401, 1.925, 17.924], [2.622, 2.205, 14.925], [9.13, 9.31, 23.465], [2.627, 5.814, 21.889], [0.1, 2.313, 22.076], [5.346, 9.313, 22.077], [1.266, 3.979, 20.154], [9.132, 2.312, 23.466], [10.392, 9.306, 14.313], [2.639, 2.414, 19.64], [5.033, 0.562, 23.897], [7.825, 2.122, 19.831], [7.84, 0.563, 23.83], [10.28, 0.562, 23.894], [5.367, 3.921, 18.582], [1.482, 10.254, 13.693], [7.843, 4.064, 23.843], [6.892, 7.724, 20.35], [6.463, 0.562, 22.365], [7.874, 2.32, 21.882], [10.358, 0.705, 18.655], [0.102, 5.814, 22.081], [10.284, 4.06, 23.896], [0.39, 9.734, 16.31], [1.217, 0.562, 22.372], [9.132, 5.81, 23.468], [2.902, 5.306, 12.616], [0.69, 7.15, 17.188], [6.466, 7.562, 22.364], [2.538, 7.821, 11.655], [3.615, 6.131, 20.014], [9.97, 2.556, 15.502], [4.042, 8.035, 19.995], [2.625, 2.308, 21.89], [7.405, 6.142, 19.213], [5.347, 2.313, 22.076], [8.774, 4.016, 17.075], [4.036, 3.883, 20.102], [7.772, 9.095, 16.463], [8.428, 10.494, 15.091], [5.369, 5.911, 19.047], [7.515, 2.632, 16.178], [2.651, 8.97, 17.67], [8.569, 10.307, 17.956], [7.872, 6.459, 14.115], [6.43, 2.18, 18.404], [3.025, 0.815, 13.419], [8.325, 1.853, 14.887], [3.763, 0.481, 19.491], [0.329, 3.93, 11.94], [4.592, 0.143, 14.423], [2.945, 3.854, 13.687], [5.102, 0.738, 18.072], [3.859, 7.402, 13.883], [9.242, 5.388, 18.848], [0.827, 7.527, 14.228], [0.475, 9.238, 18.825], [0.407, 4.505, 17.156], [1.305, 2.939, 16.199], [5.133, 8.826, 14.165], [8.998, 5.346, 15.529], [1.378, 0.724, 20.202]]}, "structure_after_r2SCAN": {"cell_angstrom": [10.5, 10.5, 29.0], "elements": "O O O O O O O O Si O Si O O O Si O Si O O Si O Si O O Si Si Si O O O Si O O O Si O Si O O O Si O O O O O O O O Si Si Si Si O Si O O O O Si O O Si O Si O Si O O O Si Si Hf O O Hf Hf O O O O Hf O O O O O Hf O Hf O O O O Hf O O Hf O Hf O Hf O O O O O O Hf O O O O Hf Hf Hf O Hf O O Hf O O O Hf O Hf O O O Hf Hf O O Hf O Hf O O O Hf O Hf O Sn O O O O O Sn O Sn Ti O O O Ti Sn O O O O O Sn Sn O O", "tags": "001010101101101100101000000111100101010101101000101000101111001110101011212122221212212111121121211212122211222212112122112122122122112111121211111111111111111111111111", "positions_angstrom": [[5.346, 7.885, 5.422], [6.791, 5.822, 5.823], [7.126, 2.182, 9.891], [0.037, 2.566, 6.638], [9.385, 5.477, 13.056], [3.437, 4.273, 8.057], [0.302, 6.642, 11.299], [1.665, 0.792, 5.67], [4.772, 9.821, 10.875], [6.364, 4.71, 13.869], [1.586, 2.216, 6.432], [6.874, 4.642, 9.349], [0.524, 9.201, 10.557], [2.336, 8.826, 7.168], [7.345, 0.655, 9.473], [1.769, 3.185, 9.933], [7.77, 0.373, 6.271], [4.191, 5.452, 5.798], [3.66, 1.968, 17.611], [1.474, 7.513, 7.645], [5.78, 3.721, 11.515], [8.383, 5.905, 6.092], [7.542, 0.557, 7.866], [5.347, 9.317, 7.618], [9.937, 8.491, 5.882], [5.214, 8.133, 8.733], [2.143, 9.734, 5.807], [4.838, 6.49, 11.602], [5.498, 8.892, 12.082], [4.115, 8.776, 9.77], [9.95, 10.32, 11.088], [5.153, 6.782, 7.818], [8.458, 3.424, 7.957], [2.229, 2.355, 12.359], [2.932, 2.97, 8.872], [7.113, 2.171, 13.187], [5.375, 6.476, 6.22], [6.001, -0.028, 10.067], [8.534, 5.994, 7.717], [3.688, 0.263, 11.557], [9.028, 3.075, 6.459], [4.521, 2.996, 13.662], [9.363, 4.958, 10.149], [8.937, 9.77, 5.972], [7.405, 7.037, 12.192], [9.098, 7.178, 5.345], [3.725, 9.862, 5.366], [1.899, 6.135, 6.865], [8.675, -0.02, 10.108], [8.52, 4.809, 8.827], [6.113, 7.469, 11.394], [2.922, 4.879, 6.626], [5.168, 9.394, 5.99], [10.449, 7.977, 7.336], [0.72, 8.224, 17.193], [0.84, 8.941, 5.103], [6.408, 7.752, 9.813], [0.218, 1.275, 11.047], [9.485, 9.913, 12.561], [1.053, 2.613, 11.251], [6.382, 10.398, 5.557], [2.355, 1.893, 7.818], [1.261, 7.767, 10.681], [4.496, 2.742, 9.505], [6.019, 3.373, 13.061], [8.192, 1.866, 5.762], [6.012, 3.364, 9.961], [2.261, 3.598, 5.834], [1.697, 7.261, 9.208], [8.988, 4.465, 5.607], [3.48, 6.718, 12.47], [10.045, 5.272, 11.597], [3.533, 1.753, 23.184], [6.269, -0.199, 19.816], [2.244, 3.506, 23.554], [7.619, 8.842, 19.49], [0.868, 3.505, 22.084], [-0.255, 8.756, 21.787], [7.525, 5.249, 21.593], [7.52, 8.75, 21.592], [5.51, 9.283, 16.618], [3.53, 8.753, 23.184], [8.938, 2.002, 18.215], [4.998, 5.254, 21.786], [4.684, 7.004, 23.605], [8.926, 7.52, 14.952], [2.271, 8.754, 21.601], [0.043, 5.793, 15.102], [7.622, 7.351, 17.883], [0.445, 5.091, 18.694], [6.419, 7.512, 14.976], [7.489, 7.002, 23.545], [6.524, 3.412, 19.864], [2.353, 4.946, 18.103], [0.867, 7.006, 22.086], [1.494, 4.329, 14.789], [2.239, 0.004, 23.555], [2.278, 8.711, 19.456], [1.176, 6.669, 19.865], [3.535, 5.253, 23.182], [6.692, 4.314, 17.343], [6.119, 3.505, 22.079], [8.864, 0.006, 19.974], [9.93, 7.006, 23.609], [4.686, 3.504, 23.606], [2.241, 7.006, 23.557], [1.079, 1.467, 17.633], [2.535, 2.032, 14.845], [8.778, 8.753, 23.176], [2.275, 5.257, 21.6], [-0.252, 1.756, 21.788], [4.994, 8.756, 21.789], [0.937, 3.451, 19.874], [8.78, 1.755, 23.177], [10.323, 9.066, 14.196], [2.299, 1.898, 19.361], [4.681, 0.005, 23.608], [7.509, 1.548, 19.525], [7.488, 0.006, 23.541], [9.928, 0.005, 23.605], [5.061, 3.377, 18.295], [1.445, 10.091, 13.808], [7.491, 3.507, 23.554], [6.55, 7.187, 20.065], [6.111, 0.006, 22.076], [7.522, 1.763, 21.593], [10.07, 0.2, 18.35], [-0.249, 5.257, 21.792], [9.933, 3.503, 23.607], [0.006, 9.378, 16.273], [0.865, 0.005, 22.084], [8.78, 5.253, 23.179], [2.877, 5.217, 12.644], [0.306, 6.67, 16.943], [6.114, 7.005, 22.075], [2.525, 7.764, 11.688], [3.279, 5.548, 19.73], [9.755, 2.085, 15.14], [3.714, 7.462, 19.72], [2.273, 1.752, 21.602], [7.072, 5.585, 18.985], [4.996, 1.756, 21.788], [8.461, 3.554, 16.81], [3.721, 3.335, 19.826], [7.694, 8.578, 16.25], [8.129, 10.05, 14.887], [5.037, 5.355, 18.775], [7.272, 2.192, 15.844], [2.296, 8.454, 17.405], [8.193, 9.84, 17.724], [7.66, 6.142, 13.968], [6.124, 1.602, 18.056], [2.962, 0.676, 13.36], [8.096, 1.386, 14.572], [3.456, -0.079, 19.204], [0.294, 3.862, 11.888], [4.5, 0.065, 14.422], [2.836, 3.698, 13.595], [4.756, 0.212, 17.768], [3.764, 7.301, 13.956], [8.907, 4.832, 18.639], [0.798, 7.349, 14.188], [0.124, 8.691, 18.659], [0.062, 4.04, 16.886], [1.02, 2.563, 15.946], [4.929, 8.709, 14.578], [8.644, 5.041, 15.447], [1.059, 0.214, 19.901]]}, "run_times": ["melt and quench of 2 cells with the learned potential PET-MAD, 64 runs (168 atoms): 2,033 to 5,583 s each on 4 vCPUs (AMD EPYC, Intel Xeon).", "r²SCAN relaxation, 127 runs (168 atoms): 109 to 1,089 s each on 16 vCPUs (AMD EPYC, Intel Xeon).", "HSE06 single point, 3 runs (168 atoms): 490 to 1,494 s each on 16 vCPUs (AMD EPYC, Intel Xeon)."]}